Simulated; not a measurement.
{"material": "amorphous Ca₂La₂O₅ on GaN", "family": "amorphous insulators on GaN and silicon carbide", "design": {"channel": "GaN", "host": "La", "guest": "Ca", "share": 0.5, "nitrogen": 0}, "what": "one periodic stack of amorphous Ca₂La₂O₅ and GaN(0001), with two interfaces", "formula": "Ca24Ga120La24H18N120O69", "method": "Quenched from the melt with the learned potential PET-MAD, and partly relaxed in r²SCAN with the channel's inner planes held. The barriers use this stack's line-up, HSE06 edges for the channel, and dielectric-dependent PBE0 edges for the vibrating glass. The channel is two mirrored halves, whose backs are capped with hydrogen and face each other across a gap.", "check_against_measurements": {"summary": "Barriers for holes were compared with 18 photoemission values from three groups, mostly of simple oxides on GaN. A change of insulator within one group's values was 0.63 eV off, against 1.03 eV for predicting no change, but among the metal oxides alone it was hardly better than predicting no change. Barriers for electrons failed the same check (1.6 eV off, no better than no change), and oxynitrides, the interface's own dipole and the other properties are unchecked.", "properties": {"barrier for holes": {"bar": "missed, with an error in a change of 0.63 eV, where 0.5 was allowed and predicting no change gives 1.03", "least_change_taken_as_resolved": "0.65 eV"}}, "failed": {"barrier for electrons": "an error in a change of 1.63 eV, against a bar of 0.50 and 1.60 for predicting no change"}}, "known_limit": "Against 12 measured cases on GaN and SiC, ten of this method's conduction edges were within about 0.8 eV, as often high as low. MgO's was about 3 eV too low, and that of an oxide of Al and Ti 1.5 eV too high. So a change in the barrier for electrons between insulators was no better than predicting none.", "caveats": ["By our own rule, a cell is partly crystallised if its cations' strongest Bragg peak is over half a perfect crystal's. Glassy ones have 0.15 to 0.4 of it, and some lie between.", "The hybrid's gaps of these glasses can miss those of real films by about 2 eV either way. Silica's is 9.9 eV against a measured 8.9 (Afanas'ev and Stesmans, 2000), and MgO's barriers on GaN are 2.3 eV for holes and 0.1 for electrons, against a measured 1.2 and 2.8 (Supardan and colleagues, 2019)."], "against_photoemission": "This very pair wasn't compared. In the check's La₂O₃ on GaN, the barrier for holes is 0.97 eV below one group's measured value. This design may miss by another amount.", "quench_ps": 13.8, "partly_crystallised": false, "strongest_bragg_peak_of_the_cations": 0.27, "barriers_ev": {"electrons": 1.688, "holes": 0.214}, "r2scan_gap_at_one_k_point_ev": 1.729, "largest_force_left_ev_angstrom": 0.422, "structure_from_learned_potential": {"lattice_angstrom": [[9.567, 5.524, 0.0], [-9.567, 5.524, 0.0], [0.0, 0.0, 51.111]], "sites_fractional": [["Ga", 0.9941, 0.4916, 0.5415], ["Ga", 0.1745, 0.8326, 0.5481], ["Ga", 0.9998, 0.9911, 0.5517], ["Ga", 0.1656, 0.3302, 0.5531], ["Ga", 0.3334, 0.6695, 0.5433], ["Ga", 0.3492, 0.1648, 0.5478], ["Ga", 0.4976, 0.4991, 0.55], ["Ga", 0.669, 0.8399, 0.5495], ["Ga", 0.4957, 0.0134, 0.5474], ["Ga", 0.6465, 0.309, 0.5483], ["Ga", 0.8354, 0.6595, 0.5496], ["Ga", 0.833, 0.1637, 0.5508], ["N", 0.1617, 0.6595, 0.5351], ["N", 0.3277, 0.9957, 0.5331], ["N", 0.1736, 0.1658, 0.54], ["N", 0.3296, 0.4989, 0.5375], ["N", 0.4978, 0.8401, 0.5372], ["N", 0.5006, 0.3394, 0.5351], ["N", 0.6677, 0.6672, 0.5378], ["N", 0.84, 0.002, 0.5368], ["N", 0.6721, 0.1619, 0.5347], ["N", 0.8225, 0.4848, 0.5371], ["N", 0.0023, 0.8264, 0.5369], ["N", 0.0027, 0.3287, 0.5369], ["Ga", 0.1666, 0.6677, 0.4963], ["Ga", 0.3327, 0.9998, 0.4963], ["Ga", 0.1672, 0.1658, 0.4997], ["Ga", 0.3326, 0.4976, 0.4982], ["Ga", 0.502, 0.8362, 0.4977], ["Ga", 0.5, 0.3344, 0.4974], ["Ga", 0.6668, 0.6668, 0.499], ["Ga", 0.8348, 0.0006, 0.4988], ["Ga", 0.6684, 0.1666, 0.4974], ["Ga", 0.8296, 0.4984, 0.4976], ["Ga", 0.0003, 0.8334, 0.4987], ["Ga", 0.0003, 0.3297, 0.4979], ["N", 0.0, 0.5, 0.4856], ["N", 0.1667, 0.8333, 0.4856], ["N", 0.0, 0.0, 0.4856], ["N", 0.1667, 0.3333, 0.4856], ["N", 0.3333, 0.6667, 0.4856], ["N", 0.3333, 0.1667, 0.4856], ["N", 0.5, 0.5, 0.4856], ["N", 0.6667, 0.8333, 0.4856], ["N", 0.5, 0.0, 0.4856], ["N", 0.6667, 0.3333, 0.4856], ["N", 0.8333, 0.6667, 0.4856], ["N", 0.8333, 0.1667, 0.4856], ["Ga", 0.0, 0.5, 0.4473], ["Ga", 0.1667, 0.8333, 0.4473], ["Ga", 0.0, 0.0, 0.4473], ["Ga", 0.1667, 0.3333, 0.4473], ["Ga", 0.3333, 0.6667, 0.4473], ["Ga", 0.3333, 0.1667, 0.4473], ["Ga", 0.5, 0.5, 0.4473], ["Ga", 0.6667, 0.8333, 0.4473], ["Ga", 0.5, 0.0, 0.4473], ["Ga", 0.6667, 0.3333, 0.4473], ["Ga", 0.8333, 0.6667, 0.4473], ["Ga", 0.8333, 0.1667, 0.4473], ["N", 0.1667, 0.6667, 0.4348], ["N", 0.3333, 1.0, 0.4348], ["N", 0.1667, 0.1667, 0.4348], ["N", 0.3333, 0.5, 0.4348], ["N", 0.5, 0.8333, 0.4348], ["N", 0.5, 0.3333, 0.4348], ["N", 0.6667, 0.6667, 0.4348], ["N", 0.8333, 1.0, 0.4348], ["N", 0.6667, 0.1667, 0.4348], ["N", 0.8333, 0.5, 0.4348], ["N", 0.0, 0.8333, 0.4348], ["N", 1.0, 0.3333, 0.4348], ["Ga", 0.1667, 0.6667, 0.3965], ["Ga", 0.3333, 1.0, 0.3965], ["Ga", 0.1667, 0.1667, 0.3965], ["Ga", 0.3333, 0.5, 0.3965], ["Ga", 0.5, 0.8333, 0.3965], ["Ga", 0.5, 0.3333, 0.3965], ["Ga", 0.6667, 0.6667, 0.3965], ["Ga", 0.8333, 1.0, 0.3965], ["Ga", 0.6667, 0.1667, 0.3965], ["Ga", 0.8333, 0.5, 0.3965], ["Ga", 0.0, 0.8333, 0.3965], ["Ga", 1.0, 0.3333, 0.3965], ["N", 0.0, 0.5, 0.384], ["N", 0.1667, 0.8333, 0.384], ["N", 0.0, 0.0, 0.384], ["N", 0.1667, 0.3333, 0.384], ["N", 0.3333, 0.6667, 0.384], ["N", 0.3333, 0.1667, 0.384], ["N", 0.5, 0.5, 0.384], ["N", 0.6667, 0.8333, 0.384], ["N", 0.5, 0.0, 0.384], ["N", 0.6667, 0.3333, 0.384], ["N", 0.8333, 0.6667, 0.384], ["N", 0.8333, 0.1667, 0.384], ["Ga", 0.0, 0.5, 0.3457], ["Ga", 0.1667, 0.8333, 0.3457], ["Ga", 0.0, 0.0, 0.3457], ["Ga", 0.1667, 0.3333, 0.3457], ["Ga", 0.3333, 0.6667, 0.3457], ["Ga", 0.3333, 0.1667, 0.3457], ["Ga", 0.5, 0.5, 0.3457], ["Ga", 0.6667, 0.8333, 0.3457], ["Ga", 0.5, 0.0, 0.3457], ["Ga", 0.6667, 0.3333, 0.3457], ["Ga", 0.8333, 0.6667, 0.3457], ["Ga", 0.8333, 0.1667, 0.3457], ["N", 0.1667, 0.6667, 0.3332], ["N", 0.3333, 1.0, 0.3332], ["N", 0.1667, 0.1667, 0.3332], ["N", 0.3333, 0.5, 0.3332], ["N", 0.5, 0.8333, 0.3332], ["N", 0.5, 0.3333, 0.3332], ["N", 0.6667, 0.6667, 0.3332], ["N", 0.8333, 1.0, 0.3332], ["N", 0.6667, 0.1667, 0.3332], ["N", 0.8333, 0.5, 0.3332], ["N", 0.0, 0.8333, 0.3332], ["N", 1.0, 0.3333, 0.3332], ["H", 0.3333, 1.0, 0.3132], ["H", 0.1667, 0.1667, 0.3132], ["H", 0.3333, 0.5, 0.3132], ["H", 0.5, 0.8333, 0.3132], ["H", 0.6667, 0.6667, 0.3132], ["H", 0.6667, 0.1667, 0.3132], ["H", 0.8333, 0.5, 0.3132], ["H", 0.0, 0.8333, 0.3132], ["H", 1.0, 0.3333, 0.3132], ["Ga", 0.0041, 0.4964, 0.9962], ["Ga", 0.1727, 0.8345, 0.9963], ["Ga", 0.99, 0.9992, 1.0], ["Ga", 0.1755, 0.335, 0.0], ["Ga", 0.3367, 0.6724, 0.0065], ["Ga", 0.3312, 0.1616, 0.9984], ["Ga", 0.5047, 0.5057, 0.0096], ["Ga", 0.6603, 0.8251, 0.0002], ["Ga", 0.5089, 0.0085, 0.9971], ["Ga", 0.6663, 0.3437, 0.9989], ["Ga", 0.8408, 0.668, 0.0068], ["Ga", 0.8353, 0.1697, 0.0006], ["N", 0.1655, 0.6661, 0.0113], ["N", 0.3373, 0.9988, 0.0112], ["N", 0.1649, 0.1626, 0.0121], ["N", 0.3377, 0.5064, 0.0145], ["N", 0.5014, 0.8398, 0.013], ["N", 0.4951, 0.3327, 0.0131], ["N", 0.6746, 0.6681, 0.0151], ["N", 0.8236, 0.9961, 0.0132], ["N", 0.669, 0.1769, 0.0119], ["N", 0.8407, 0.5008, 0.0122], ["N", 0.0065, 0.8369, 0.0118], ["N", 0.0076, 0.336, 0.0122], ["Ga", 0.1638, 0.6665, 0.0506], ["Ga", 0.3343, 0.9994, 0.0497], ["Ga", 0.1668, 0.166, 0.0504], ["Ga", 0.331, 0.4992, 0.0531], ["Ga", 0.5019, 0.8367, 0.0514], ["Ga", 0.4991, 0.3295, 0.0517], ["Ga", 0.669, 0.6694, 0.0534], ["Ga", 0.8327, 0.0004, 0.0509], ["Ga", 0.6667, 0.1672, 0.0502], ["Ga", 0.8343, 0.4976, 0.0511], ["Ga", 0.0037, 0.8366, 0.051], ["Ga", 0.0007, 0.3338, 0.0503], ["N", 0.0, 0.5, 0.0633], ["N", 0.1667, 0.8333, 0.0633], ["N", 0.0, 0.0, 0.0633], ["N", 0.1667, 0.3333, 0.0633], ["N", 0.3333, 0.6667, 0.0633], ["N", 0.3333, 0.1667, 0.0633], ["N", 0.5, 0.5, 0.0633], ["N", 0.6667, 0.8333, 0.0633], ["N", 0.5, 0.0, 0.0633], ["N", 0.6667, 0.3333, 0.0633], ["N", 0.8333, 0.6667, 0.0633], ["N", 0.8333, 0.1667, 0.0633], ["Ga", 0.0, 0.5, 0.1016], ["Ga", 0.1667, 0.8333, 0.1016], ["Ga", 0.0, 0.0, 0.1016], ["Ga", 0.1667, 0.3333, 0.1016], ["Ga", 0.3333, 0.6667, 0.1016], ["Ga", 0.3333, 0.1667, 0.1016], ["Ga", 0.5, 0.5, 0.1016], ["Ga", 0.6667, 0.8333, 0.1016], ["Ga", 0.5, 0.0, 0.1016], ["Ga", 0.6667, 0.3333, 0.1016], ["Ga", 0.8333, 0.6667, 0.1016], ["Ga", 0.8333, 0.1667, 0.1016], ["N", 0.1667, 0.6667, 0.1142], ["N", 0.3333, 1.0, 0.1142], ["N", 0.1667, 0.1667, 0.1142], ["N", 0.3333, 0.5, 0.1142], ["N", 0.5, 0.8333, 0.1142], ["N", 0.5, 0.3333, 0.1142], ["N", 0.6667, 0.6667, 0.1142], ["N", 0.8333, 1.0, 0.1142], ["N", 0.6667, 0.1667, 0.1142], ["N", 0.8333, 0.5, 0.1142], ["N", 0.0, 0.8333, 0.1142], ["N", 1.0, 0.3333, 0.1142], ["Ga", 0.1667, 0.6667, 0.1524], ["Ga", 0.3333, 1.0, 0.1524], ["Ga", 0.1667, 0.1667, 0.1524], ["Ga", 0.3333, 0.5, 0.1524], ["Ga", 0.5, 0.8333, 0.1524], ["Ga", 0.5, 0.3333, 0.1524], ["Ga", 0.6667, 0.6667, 0.1524], ["Ga", 0.8333, 1.0, 0.1524], ["Ga", 0.6667, 0.1667, 0.1524], ["Ga", 0.8333, 0.5, 0.1524], ["Ga", 0.0, 0.8333, 0.1524], ["Ga", 1.0, 0.3333, 0.1524], ["N", 0.0, 0.5, 0.165], ["N", 0.1667, 0.8333, 0.165], ["N", 0.0, 0.0, 0.165], ["N", 0.1667, 0.3333, 0.165], ["N", 0.3333, 0.6667, 0.165], ["N", 0.3333, 0.1667, 0.165], ["N", 0.5, 0.5, 0.165], ["N", 0.6667, 0.8333, 0.165], ["N", 0.5, 0.0, 0.165], ["N", 0.6667, 0.3333, 0.165], ["N", 0.8333, 0.6667, 0.165], ["N", 0.8333, 0.1667, 0.165], ["Ga", 0.0, 0.5, 0.2033], ["Ga", 0.1667, 0.8333, 0.2033], ["Ga", 0.0, 0.0, 0.2033], ["Ga", 0.1667, 0.3333, 0.2033], ["Ga", 0.3333, 0.6667, 0.2033], ["Ga", 0.3333, 0.1667, 0.2033], ["Ga", 0.5, 0.5, 0.2033], ["Ga", 0.6667, 0.8333, 0.2033], ["Ga", 0.5, 0.0, 0.2033], ["Ga", 0.6667, 0.3333, 0.2033], ["Ga", 0.8333, 0.6667, 0.2033], ["Ga", 0.8333, 0.1667, 0.2033], ["N", 0.1667, 0.6667, 0.2158], ["N", 0.3333, 1.0, 0.2158], ["N", 0.1667, 0.1667, 0.2158], ["N", 0.3333, 0.5, 0.2158], ["N", 0.5, 0.8333, 0.2158], ["N", 0.5, 0.3333, 0.2158], ["N", 0.6667, 0.6667, 0.2158], ["N", 0.8333, 1.0, 0.2158], ["N", 0.6667, 0.1667, 0.2158], ["N", 0.8333, 0.5, 0.2158], ["N", 0.0, 0.8333, 0.2158], ["N", 1.0, 0.3333, 0.2158], ["H", 0.3333, 1.0, 0.2357], ["H", 0.1667, 0.1667, 0.2357], ["H", 0.3333, 0.5, 0.2357], ["H", 0.5, 0.8333, 0.2357], ["H", 0.6667, 0.6667, 0.2357], ["H", 0.6667, 0.1667, 0.2357], ["H", 0.8333, 0.5, 0.2357], ["H", 0.0, 0.8333, 0.2357], ["H", 1.0, 0.3333, 0.2357], ["O", 0.2634, 0.1851, 0.764], ["O", 0.524, 0.1695, 0.9085], ["Ca", 0.4673, 0.9189, 0.697], ["O", 0.7889, 0.8193, 0.9115], ["La", 0.0469, 0.306, 0.9386], ["O", 0.1493, 0.3335, 0.5891], ["O", 0.4366, 0.639, 0.795], ["Ca", 0.2004, 0.5549, 0.8093], ["O", 0.4952, 0.1577, 0.5714], ["O", 0.8053, 0.3939, 0.7444], ["La", 0.3215, 0.5583, 0.8858], ["O", 0.9124, 0.7582, 0.7561], ["O", 0.0019, 0.0291, 0.8551], ["O", 0.6889, 0.8067, 0.6933], ["La", 0.4285, 0.8171, 0.7641], ["O", 0.5449, 0.6365, 0.8635], ["O", 0.0774, 0.5808, 0.6217], ["La", 0.8092, 0.9936, 0.7235], ["O", 0.8457, 0.1774, 0.9652], ["Ca", 0.0525, 0.1304, 0.7784], ["Ca", 0.6086, 0.201, 0.7309], ["O", 0.951, 0.9795, 0.9653], ["O", 0.1009, 0.1512, 0.9142], ["La", 0.6958, 0.2398, 0.9384], ["Ca", 0.3648, 0.0835, 0.7928], ["O", 0.0013, 0.2019, 0.7401], ["Ca", 0.2238, 0.2009, 0.8318], ["O", 0.5477, 0.0214, 0.9618], ["O", 0.997, 0.339, 0.6563], ["Ca", 0.9717, 0.3596, 0.6114], ["O", 0.5289, 0.9589, 0.8608], ["O", 0.4415, 0.3227, 0.8083], ["O", 0.3574, 0.117, 0.8558], ["O", 0.2983, 0.6652, 0.8489], ["Ca", 0.5558, 0.7659, 0.6534], ["O", 0.4549, 0.4511, 0.912], ["O", 0.655, 0.3915, 0.965], ["Ca", 0.8207, 0.0127, 0.6093], ["O", 0.5832, 0.5481, 0.7463], ["O", 0.1628, 0.6176, 0.7687], ["La", 0.0542, 0.7702, 0.6089], ["O", 0.165, 0.3293, 0.8007], ["O", 0.9948, 0.967, 0.587], ["O", 0.9319, 0.7147, 0.8756], ["Ca", 0.4489, 0.3939, 0.953], ["O", 0.2503, 0.9876, 0.6269], ["Ca", 0.1083, 0.6541, 0.9287], ["O", 0.6755, 0.316, 0.6478], ["O", 0.6533, 0.489, 0.6903], ["La", 0.9479, 0.8269, 0.8319], ["O", 0.2445, 0.8327, 0.5806], ["La", 0.2478, 0.0968, 0.7247], ["La", 0.9341, 0.5142, 0.8594], ["Ca", 0.7607, 0.1879, 0.6635], ["O", 0.1758, 0.8324, 0.9607], ["O", 0.2283, 0.3301, 0.8673], ["O", 0.6077, 0.7516, 0.9678], ["La", 0.9716, 0.2061, 0.8752], ["La", 0.3306, 0.491, 0.6174], ["O", 0.727, 0.7267, 0.8169], ["Ca", 0.9991, 0.9257, 0.8935], ["O", 0.0176, 0.5608, 0.7061], ["O", 0.2369, 0.3684, 0.9664], ["O", 0.4096, 0.7252, 0.7219], ["Ca", 0.6102, 0.1931, 0.865], ["O", 0.069, 0.4582, 0.9006], ["O", 0.6624, 0.8502, 0.5843], ["O", 0.0601, 0.0129, 0.6947], ["O", 0.346, 0.1651, 0.9628], ["Ca", 0.2003, 0.9344, 0.6677], ["O", 0.8476, 0.637, 0.5847], ["Ca", 0.5843, 0.5048, 0.8329], ["La", 0.1292, 0.2436, 0.6725], ["La", 0.4805, 0.287, 0.6672], ["O", 0.3348, 0.5434, 0.6672], ["O", 0.2101, 0.963, 0.9061], ["O", 0.4164, 0.0288, 0.7511], ["La", 0.3048, 0.8801, 0.8655], ["O", 0.7042, 0.6926, 0.64], ["Ca", 0.1412, 0.017, 0.9456], ["O", 0.9977, 0.7431, 0.657], ["Ca", 0.8823, 0.8682, 0.6649], ["O", 0.6887, 0.9128, 0.761], ["Ca", 0.6763, 0.6709, 0.5982], ["O", 0.0114, 0.4895, 0.9607], ["O", 0.4789, 0.4844, 0.5855], ["Ca", 0.7082, 0.7299, 0.7734], ["O", 0.3017, 0.2899, 0.642], ["La", 0.4872, 0.5762, 0.7061], ["O", 0.8264, 0.187, 0.5857], ["O", 0.0186, 0.6515, 0.822], ["Ca", 0.0797, 0.7576, 0.7819], ["Ca", 0.1686, 0.1269, 0.6117], ["O", 0.4077, 0.0923, 0.6943], ["O", 0.9937, 0.0703, 0.6416], ["Ca", 0.3755, 0.9538, 0.9316], ["La", 0.8228, 0.5861, 0.724], ["O", 0.394, 0.8908, 0.8051], ["La", 0.5339, 0.802, 0.8313], ["O", 0.3107, 0.7576, 0.9066], ["O", 0.6932, 0.0986, 0.7055], ["La", 0.0291, 0.4337, 0.7396], ["O", 0.1214, 0.9795, 0.8033], ["O", 0.3295, 0.3092, 0.7035], ["O", 0.4167, 0.7175, 0.6179], ["O", 0.6912, 0.4407, 0.8633], ["La", 0.6794, 0.6043, 0.8937], ["La", 0.1467, 0.5976, 0.6657], ["La", 0.4313, 0.9276, 0.6173], ["La", 0.329, 0.2128, 0.8936], ["O", 0.6459, 0.9902, 0.6405], ["O", 0.8248, 0.1553, 0.9134], ["La", 0.3811, 0.4163, 0.7754], ["Ca", 0.7859, 0.5486, 0.6523], ["O", 0.3331, 0.8322, 0.6623], ["La", 0.7485, 0.942, 0.9415], ["O", 0.8438, 0.2822, 0.854]]}, "structure_after_r2scan": {"lattice_angstrom": [[9.567, 5.524, 0.0], [-9.567, 5.524, 0.0], [0.0, 0.0, 51.111]], "sites_fractional": [["Ga", 0.9913, 0.4897, 0.5413], ["Ga", 0.1776, 0.8289, 0.5461], ["Ga", 0.0023, 0.9935, 0.5513], ["Ga", 0.1667, 0.3343, 0.553], ["Ga", 0.3278, 0.6858, 0.5497], ["Ga", 0.3498, 0.1671, 0.5477], ["Ga", 0.4941, 0.5018, 0.5507], ["Ga", 0.6696, 0.8407, 0.5493], ["Ga", 0.4962, 0.0125, 0.5477], ["Ga", 0.6456, 0.3106, 0.5488], ["Ga", 0.8353, 0.6608, 0.5502], ["Ga", 0.8324, 0.1639, 0.5506], ["N", 0.1556, 0.6553, 0.5335], ["N", 0.3284, 0.9973, 0.5332], ["N", 0.1751, 0.1687, 0.5395], ["N", 0.3286, 0.5099, 0.539], ["N", 0.5001, 0.8418, 0.537], ["N", 0.5001, 0.342, 0.5353], ["N", 0.6682, 0.6677, 0.5379], ["N", 0.8416, 0.0031, 0.5366], ["N", 0.6716, 0.1641, 0.5348], ["N", 0.8207, 0.4857, 0.5372], ["N", 0.0046, 0.827, 0.5371], ["N", 0.0013, 0.3279, 0.5365], ["Ga", 0.1671, 0.6664, 0.4962], ["Ga", 0.3332, 0.0003, 0.4963], ["Ga", 0.1678, 0.1668, 0.4999], ["Ga", 0.3321, 0.5013, 0.4999], ["Ga", 0.5006, 0.8347, 0.4986], ["Ga", 0.5001, 0.3352, 0.4978], ["Ga", 0.6664, 0.6666, 0.4994], ["Ga", 0.8348, 0.0007, 0.4989], ["Ga", 0.6681, 0.1664, 0.4976], ["Ga", 0.8292, 0.4984, 0.498], ["Ga", 0.0004, 0.8331, 0.4988], ["Ga", 0.0004, 0.3297, 0.498], ["N", 0.0, 0.5, 0.4856], ["N", 0.1667, 0.8333, 0.4856], ["N", 0.0, 0.0, 0.4856], ["N", 0.1667, 0.3333, 0.4856], ["N", 0.3333, 0.6667, 0.4856], ["N", 0.3333, 0.1667, 0.4856], ["N", 0.5, 0.5, 0.4856], ["N", 0.6667, 0.8333, 0.4856], ["N", 0.5, 0.0, 0.4856], ["N", 0.6667, 0.3333, 0.4856], ["N", 0.8333, 0.6667, 0.4856], ["N", 0.8333, 0.1667, 0.4856], ["Ga", 0.0, 0.5, 0.4473], ["Ga", 0.1667, 0.8333, 0.4473], ["Ga", 0.0, 0.0, 0.4473], ["Ga", 0.1667, 0.3333, 0.4473], ["Ga", 0.3333, 0.6667, 0.4473], ["Ga", 0.3333, 0.1667, 0.4473], ["Ga", 0.5, 0.5, 0.4473], ["Ga", 0.6667, 0.8333, 0.4473], ["Ga", 0.5, 0.0, 0.4473], ["Ga", 0.6667, 0.3333, 0.4473], ["Ga", 0.8333, 0.6667, 0.4473], ["Ga", 0.8333, 0.1667, 0.4473], ["N", 0.1667, 0.6667, 0.4348], ["N", 0.3333, 1.0, 0.4348], ["N", 0.1667, 0.1667, 0.4348], ["N", 0.3333, 0.5, 0.4348], ["N", 0.5, 0.8333, 0.4348], ["N", 0.5, 0.3333, 0.4348], ["N", 0.6667, 0.6667, 0.4348], ["N", 0.8333, 1.0, 0.4348], ["N", 0.6667, 0.1667, 0.4348], ["N", 0.8333, 0.5, 0.4348], ["N", 0.0, 0.8333, 0.4348], ["N", 1.0, 0.3333, 0.4348], ["Ga", 0.1667, 0.6667, 0.3965], ["Ga", 0.3333, 1.0, 0.3965], ["Ga", 0.1667, 0.1667, 0.3965], ["Ga", 0.3333, 0.5, 0.3965], ["Ga", 0.5, 0.8333, 0.3965], ["Ga", 0.5, 0.3333, 0.3965], ["Ga", 0.6667, 0.6667, 0.3965], ["Ga", 0.8333, 1.0, 0.3965], ["Ga", 0.6667, 0.1667, 0.3965], ["Ga", 0.8333, 0.5, 0.3965], ["Ga", 0.0, 0.8333, 0.3965], ["Ga", 1.0, 0.3333, 0.3965], ["N", 0.0, 0.5, 0.384], ["N", 0.1667, 0.8333, 0.384], ["N", 0.0, 0.0, 0.384], ["N", 0.1667, 0.3333, 0.384], ["N", 0.3333, 0.6667, 0.384], ["N", 0.3333, 0.1667, 0.384], ["N", 0.5, 0.5, 0.384], ["N", 0.6667, 0.8333, 0.384], ["N", 0.5, 0.0, 0.384], ["N", 0.6667, 0.3333, 0.384], ["N", 0.8333, 0.6667, 0.384], ["N", 0.8333, 0.1667, 0.384], ["Ga", 0.0, 0.5, 0.3457], ["Ga", 0.1667, 0.8333, 0.3457], ["Ga", 0.0, 0.0, 0.3457], ["Ga", 0.1667, 0.3333, 0.3457], ["Ga", 0.3333, 0.6667, 0.3457], ["Ga", 0.3333, 0.1667, 0.3457], ["Ga", 0.5, 0.5, 0.3457], ["Ga", 0.6667, 0.8333, 0.3457], ["Ga", 0.5, 0.0, 0.3457], ["Ga", 0.6667, 0.3333, 0.3457], ["Ga", 0.8333, 0.6667, 0.3457], ["Ga", 0.8333, 0.1667, 0.3457], ["N", 0.1667, 0.6667, 0.3332], ["N", 0.3333, 1.0, 0.3332], ["N", 0.1667, 0.1667, 0.3332], ["N", 0.3333, 0.5, 0.3332], ["N", 0.5, 0.8333, 0.3332], ["N", 0.5, 0.3333, 0.3332], ["N", 0.6667, 0.6667, 0.3332], ["N", 0.8333, 1.0, 0.3332], ["N", 0.6667, 0.1667, 0.3332], ["N", 0.8333, 0.5, 0.3332], ["N", 0.0, 0.8333, 0.3332], ["N", 1.0, 0.3333, 0.3332], ["H", 0.3333, 1.0, 0.3132], ["H", 0.1667, 0.1667, 0.3132], ["H", 0.3333, 0.5, 0.3132], ["H", 0.5, 0.8333, 0.3132], ["H", 0.6667, 0.6667, 0.3132], ["H", 0.6667, 0.1667, 0.3132], ["H", 0.8333, 0.5, 0.3132], ["H", 0.0, 0.8333, 0.3132], ["H", 1.0, 0.3333, 0.3132], ["Ga", 0.0021, 0.4978, 0.9954], ["Ga", 0.1714, 0.8341, 0.9957], ["Ga", 0.9862, 0.9948, 0.9998], ["Ga", 0.1719, 0.3341, 0.9998], ["Ga", 0.3374, 0.6715, 0.0047], ["Ga", 0.3309, 0.1628, 0.9987], ["Ga", 0.5053, 0.5068, 0.0088], ["Ga", 0.6587, 0.8248, 0.9996], ["Ga", 0.5051, 0.0064, 0.9963], ["Ga", 0.6647, 0.3454, 0.9985], ["Ga", 0.8397, 0.6684, 0.0054], ["Ga", 0.8333, 0.1693, 0.0002], ["N", 0.1662, 0.6656, 0.0109], ["N", 0.3359, 0.9988, 0.0112], ["N", 0.1616, 0.1615, 0.012], ["N", 0.337, 0.5055, 0.0142], ["N", 0.5002, 0.8394, 0.0129], ["N", 0.4948, 0.3338, 0.0135], ["N", 0.6747, 0.6693, 0.0149], ["N", 0.8221, 0.9959, 0.0131], ["N", 0.6664, 0.1763, 0.0113], ["N", 0.8392, 0.5014, 0.0121], ["N", 0.0058, 0.8355, 0.0122], ["N", 0.0051, 0.3365, 0.012], ["Ga", 0.1642, 0.6665, 0.0499], ["Ga", 0.3341, 0.9991, 0.0493], ["Ga", 0.1661, 0.1657, 0.05], ["Ga", 0.3311, 0.4996, 0.0525], ["Ga", 0.5012, 0.8365, 0.0509], ["Ga", 0.4991, 0.33, 0.0515], ["Ga", 0.6693, 0.6695, 0.0529], ["Ga", 0.8323, 0.0003, 0.0506], ["Ga", 0.666, 0.1672, 0.0496], ["Ga", 0.8344, 0.4981, 0.0506], ["Ga", 0.0033, 0.8358, 0.0507], ["Ga", 0.0004, 0.3341, 0.0499], ["N", 0.0, 0.5, 0.0633], ["N", 0.1667, 0.8333, 0.0633], ["N", 0.0, 0.0, 0.0633], ["N", 0.1667, 0.3333, 0.0633], ["N", 0.3333, 0.6667, 0.0633], ["N", 0.3333, 0.1667, 0.0633], ["N", 0.5, 0.5, 0.0633], ["N", 0.6667, 0.8333, 0.0633], ["N", 0.5, 0.0, 0.0633], ["N", 0.6667, 0.3333, 0.0633], ["N", 0.8333, 0.6667, 0.0633], ["N", 0.8333, 0.1667, 0.0633], ["Ga", 0.0, 0.5, 0.1016], ["Ga", 0.1667, 0.8333, 0.1016], ["Ga", 0.0, 0.0, 0.1016], ["Ga", 0.1667, 0.3333, 0.1016], ["Ga", 0.3333, 0.6667, 0.1016], ["Ga", 0.3333, 0.1667, 0.1016], ["Ga", 0.5, 0.5, 0.1016], ["Ga", 0.6667, 0.8333, 0.1016], ["Ga", 0.5, 0.0, 0.1016], ["Ga", 0.6667, 0.3333, 0.1016], ["Ga", 0.8333, 0.6667, 0.1016], ["Ga", 0.8333, 0.1667, 0.1016], ["N", 0.1667, 0.6667, 0.1142], ["N", 0.3333, 1.0, 0.1142], ["N", 0.1667, 0.1667, 0.1142], ["N", 0.3333, 0.5, 0.1142], ["N", 0.5, 0.8333, 0.1142], ["N", 0.5, 0.3333, 0.1142], ["N", 0.6667, 0.6667, 0.1142], ["N", 0.8333, 1.0, 0.1142], ["N", 0.6667, 0.1667, 0.1142], ["N", 0.8333, 0.5, 0.1142], ["N", 0.0, 0.8333, 0.1142], ["N", 1.0, 0.3333, 0.1142], ["Ga", 0.1667, 0.6667, 0.1524], ["Ga", 0.3333, 1.0, 0.1524], ["Ga", 0.1667, 0.1667, 0.1524], ["Ga", 0.3333, 0.5, 0.1524], ["Ga", 0.5, 0.8333, 0.1524], ["Ga", 0.5, 0.3333, 0.1524], ["Ga", 0.6667, 0.6667, 0.1524], ["Ga", 0.8333, 1.0, 0.1524], ["Ga", 0.6667, 0.1667, 0.1524], ["Ga", 0.8333, 0.5, 0.1524], ["Ga", 0.0, 0.8333, 0.1524], ["Ga", 1.0, 0.3333, 0.1524], ["N", 0.0, 0.5, 0.165], ["N", 0.1667, 0.8333, 0.165], ["N", 0.0, 0.0, 0.165], ["N", 0.1667, 0.3333, 0.165], ["N", 0.3333, 0.6667, 0.165], ["N", 0.3333, 0.1667, 0.165], ["N", 0.5, 0.5, 0.165], ["N", 0.6667, 0.8333, 0.165], ["N", 0.5, 0.0, 0.165], ["N", 0.6667, 0.3333, 0.165], ["N", 0.8333, 0.6667, 0.165], ["N", 0.8333, 0.1667, 0.165], ["Ga", 0.0, 0.5, 0.2033], ["Ga", 0.1667, 0.8333, 0.2033], ["Ga", 0.0, 0.0, 0.2033], ["Ga", 0.1667, 0.3333, 0.2033], ["Ga", 0.3333, 0.6667, 0.2033], ["Ga", 0.3333, 0.1667, 0.2033], ["Ga", 0.5, 0.5, 0.2033], ["Ga", 0.6667, 0.8333, 0.2033], ["Ga", 0.5, 0.0, 0.2033], ["Ga", 0.6667, 0.3333, 0.2033], ["Ga", 0.8333, 0.6667, 0.2033], ["Ga", 0.8333, 0.1667, 0.2033], ["N", 0.1667, 0.6667, 0.2158], ["N", 0.3333, 1.0, 0.2158], ["N", 0.1667, 0.1667, 0.2158], ["N", 0.3333, 0.5, 0.2158], ["N", 0.5, 0.8333, 0.2158], ["N", 0.5, 0.3333, 0.2158], ["N", 0.6667, 0.6667, 0.2158], ["N", 0.8333, 1.0, 0.2158], ["N", 0.6667, 0.1667, 0.2158], ["N", 0.8333, 0.5, 0.2158], ["N", 0.0, 0.8333, 0.2158], ["N", 1.0, 0.3333, 0.2158], ["H", 0.3333, 1.0, 0.2357], ["H", 0.1667, 0.1667, 0.2357], ["H", 0.3333, 0.5, 0.2357], ["H", 0.5, 0.8333, 0.2357], ["H", 0.6667, 0.6667, 0.2357], ["H", 0.6667, 0.1667, 0.2357], ["H", 0.8333, 0.5, 0.2357], ["H", 0.0, 0.8333, 0.2357], ["H", 1.0, 0.3333, 0.2357], ["O", 0.2625, 0.1861, 0.7624], ["O", 0.5156, 0.1637, 0.9075], ["Ca", 0.4593, 0.9227, 0.6989], ["O", 0.7643, 0.819, 0.9077], ["La", 0.0371, 0.3118, 0.9381], ["O", 0.1442, 0.3278, 0.5887], ["O", 0.4341, 0.6449, 0.7946], ["Ca", 0.1989, 0.5459, 0.8091], ["O", 0.4938, 0.158, 0.5713], ["O", 0.7995, 0.3913, 0.7457], ["La", 0.3093, 0.5513, 0.8865], ["O", 0.9088, 0.7606, 0.76], ["O", 0.0004, 0.0186, 0.8579], ["O", 0.6999, 0.8096, 0.694], ["La", 0.4162, 0.8138, 0.7645], ["O", 0.5378, 0.6152, 0.8638], ["O", 0.1127, 0.5815, 0.6197], ["La", 0.7972, 0.9929, 0.7243], ["O", 0.841, 0.1716, 0.9651], ["Ca", 0.0513, 0.1317, 0.7761], ["Ca", 0.6095, 0.2058, 0.7303], ["O", 0.9374, 0.9547, 0.9657], ["O", 0.077, 0.1411, 0.9158], ["La", 0.6779, 0.2308, 0.9386], ["Ca", 0.355, 0.0922, 0.7908], ["O", 0.9986, 0.203, 0.7374], ["Ca", 0.2182, 0.2062, 0.8311], ["O", 0.5355, 0.0129, 0.961], ["O", 0.0016, 0.3426, 0.6563], ["Ca", 0.9653, 0.3589, 0.6124], ["O", 0.5207, 0.9569, 0.852], ["O", 0.438, 0.3244, 0.8068], ["O", 0.3539, 0.1185, 0.8531], ["O", 0.3001, 0.6573, 0.8473], ["Ca", 0.5699, 0.7729, 0.6551], ["O", 0.4396, 0.4384, 0.9121], ["O", 0.651, 0.3976, 0.9652], ["Ca", 0.8357, 0.0177, 0.6087], ["O", 0.585, 0.5549, 0.7465], ["O", 0.1526, 0.6093, 0.7695], ["La", 0.0683, 0.7598, 0.6079], ["O", 0.1625, 0.3298, 0.7984], ["O", 0.0042, 0.97, 0.5862], ["O", 0.9305, 0.6811, 0.89], ["Ca", 0.4392, 0.3977, 0.9532], ["O", 0.2578, 0.9758, 0.6204], ["Ca", 0.0815, 0.6575, 0.9248], ["O", 0.6926, 0.3317, 0.6482], ["O", 0.6588, 0.4986, 0.6919], ["La", 0.9451, 0.838, 0.8306], ["O", 0.2833, 0.8021, 0.5745], ["La", 0.2538, 0.0981, 0.7228], ["La", 0.9324, 0.5103, 0.8627], ["Ca", 0.764, 0.1931, 0.6641], ["O", 0.1708, 0.8337, 0.9604], ["O", 0.2115, 0.3223, 0.8672], ["O", 0.5973, 0.7463, 0.9678], ["La", 0.9592, 0.1944, 0.8762], ["La", 0.32, 0.4919, 0.6179], ["O", 0.719, 0.718, 0.8178], ["Ca", 0.9866, 0.9084, 0.8957], ["O", 0.0078, 0.5594, 0.7055], ["O", 0.2265, 0.3703, 0.966], ["O", 0.4032, 0.7246, 0.7223], ["Ca", 0.6059, 0.1844, 0.8647], ["O", 0.0518, 0.4444, 0.8992], ["O", 0.6738, 0.8573, 0.5839], ["O", 0.0784, 0.014, 0.692], ["O", 0.3437, 0.173, 0.9635], ["Ca", 0.2203, 0.9497, 0.6629], ["O", 0.8519, 0.6409, 0.5852], ["Ca", 0.5865, 0.4903, 0.8331], ["La", 0.1338, 0.2441, 0.6722], ["La", 0.4925, 0.3048, 0.6669], ["O", 0.3361, 0.5449, 0.6671], ["O", 0.2026, 0.9672, 0.9081], ["O", 0.4152, 0.0242, 0.7479], ["La", 0.2911, 0.8738, 0.8506], ["O", 0.7184, 0.6979, 0.6414], ["Ca", 0.1405, 0.022, 0.9465], ["O", 0.0199, 0.7482, 0.6531], ["Ca", 0.8965, 0.8732, 0.665], ["O", 0.675, 0.9126, 0.7619], ["Ca", 0.6721, 0.6706, 0.6], ["O", 0.0002, 0.4916, 0.9601], ["O", 0.4761, 0.4839, 0.5861], ["Ca", 0.7, 0.7334, 0.7745], ["O", 0.3067, 0.2875, 0.6413], ["La", 0.4889, 0.5788, 0.7066], ["O", 0.8261, 0.189, 0.5853], ["O", 0.0365, 0.6848, 0.8284], ["Ca", 0.0903, 0.7624, 0.785], ["Ca", 0.179, 0.129, 0.6102], ["O", 0.4147, 0.1022, 0.6911], ["O", 0.0054, 0.0696, 0.6406], ["Ca", 0.3662, 0.9366, 0.9278], ["La", 0.819, 0.5897, 0.7278], ["O", 0.3201, 0.877, 0.8026], ["La", 0.5398, 0.7762, 0.834], ["O", 0.2913, 0.7333, 0.907], ["O", 0.6877, 0.0988, 0.7051], ["La", 0.0212, 0.4313, 0.74], ["O", 0.111, 0.9963, 0.804], ["O", 0.3359, 0.3158, 0.7028], ["O", 0.4521, 0.7192, 0.6174], ["O", 0.6902, 0.4376, 0.8645], ["La", 0.6703, 0.5888, 0.8961], ["La", 0.1521, 0.6019, 0.667], ["La", 0.4544, 0.924, 0.6163], ["La", 0.3149, 0.1992, 0.8927], ["O", 0.663, 0.9978, 0.6395], ["O", 0.8032, 0.1498, 0.9134], ["La", 0.379, 0.4186, 0.7744], ["Ca", 0.8004, 0.5588, 0.6561], ["O", 0.3476, 0.8382, 0.6609], ["La", 0.7459, 0.9403, 0.9406], ["O", 0.8412, 0.2798, 0.8539]]}, "definitions": "The barrier for holes is the channel's valence edge less the insulator's, and that for electrons is the insulator's conduction edge less the channel's. By our own rule, the glass's valence edge passes over one filled level for every 20 anions, which in oxides usually puts it 0.2 to 0.7 eV under the highest, and with nitrogen can put it further. Its conduction edge passes over up to as many empty levels that are spread over fewer than ten atoms.", "run_times": ["r²SCAN and HSE06 on the channel's crystal (4 atoms): 11 s on 16 vCPUs (Intel Xeon).", "melt, quench and vibrations of the glass with PET-MAD, 6 runs (99 atoms): 1,906 to 2,664 s each on 4 vCPUs (AMD EPYC).", "r²SCAN relaxation of the glass in the DFT code, 6 runs (99 atoms): 201 to 595 s each on 16 vCPUs (AMD EPYC).", "levels of the glass in the DFT code, once with HSE06 and twice with dielectric-dependent PBE0, 6 runs (99 atoms): 333 to 953 s each on 16 vCPUs (AMD EPYC, Intel Xeon).", "melt and quench of the insulator on the channel with PET-MAD, 10 runs (285 atoms): 724 to 1,442 s each on 16 vCPUs (AMD EPYC, Intel Xeon).", "r²SCAN relaxation of the stack in the DFT code, 10 runs (375 atoms): 746 to 1,560 s each on 16 vCPUs (AMD EPYC, Intel Xeon)."]}